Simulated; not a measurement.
{"material": "LaSe on 6H-SiC(0001)", "family": "contacts to silicon carbide", "design": {"semiconductor": "6H-SiC", "face": "(0001)", "contact": "LaSe"}, "name": "LaSe on 6H-SiC(0001)", "semiconductor": "6H-SiC", "semiconductor_face": "(0001)", "contact": "LaSe", "contact_structure": "relaxed from COD 1539378", "contact_space_group": "Fm-3m", "spin": "none, so any magnetic order is left out", "terminating_element": null, "segregated_element": null, "method": "Periodic cells of alternating semiconductor and contact, each with two interfaces and its own orientation of the contact, which takes the strain. The learned potential PET-MAD chose each cell's endings and arrangement. Our DFT code then relaxed all but the semiconductor's middle in r²SCAN (PAW, 480 eV). A barrier joins r²SCAN's Fermi level to the bulk's HSE06 band edges through the electrostatic potential in that middle, with spin–orbit coupling in the valence edge. It is the named face's, and the interface energy is the mean of that face's and the opposite one's. The interface energy is against the bulk semiconductor and the strained contact, whose strain energy is the learned potential's, at the chemical potentials given, which are in the middle of any range that is left free, and against the pure element for any added atoms. That with no reservoir has each cell at the potentials that favour it least, of those that the two crystals allow. A relaxation has settled once its forces are under 0.12 eV/Å and the next step promises under 0.03 eV, or once they are under 0.35 eV/Å and two steps have gained under 0.03 eV.", "check_against_measurements": {"summary": "This method failed its comparison with measurements on such contacts. Against 8 published barriers of cleanly laid or reacted contacts on bare 6H-SiC, it was 0.39 eV off (root mean square), and 0.18 eV too high on average. Seven more, on oxygen-covered 3C-SiC, were 0.71 eV too low. Over all 15, the difference between two contacts was 0.51 eV off, which is worse than the 0.41 eV of predicting none, and had the right sign in only 12 of 23 pairs that differ by 0.2 eV or more. Most compounds, and interface energies, are unchecked. The calculated gaps are 0.11 to 0.14 eV under the measured ones in Hara's thesis (Kyoto University). So these values are this method's, and aren't known to be a real contact's.", "properties": {}}, "notes": ["with one cell, the barrier is that of the arrangement found, and another search could give a different one", "on this polar face the barrier is rough, as the potential's slope in the semiconductor's middle is followed in a straight line to the face", "every interface is clean and at 0 K; the search lets the outer 3 to 4 Å of each crystal mix, which for a reactive metal can take up most or all of the contact, as that may be only 11 Å thick", "the search is short and can miss the lowest arrangement, and the barriers have no image lowering or band bending", "the k-mesh is shifted to leave out the zone's centre, so states at a band's very edge aren't sampled; a negative barrier means that the Fermi level lies in the band, and its size is rough", "VASP supplied the band edges' small steps from the k-mesh to the true extrema, and the spin–orbit shift", "the search could add or remove outer atoms, so the element that meets the contact needn't be the one that usually ends this face"], "electron_barrier_eV": 1.64, "hole_barrier_eV": 1.27, "hse06_band_gap_eV": 2.91, "interface_energy_J_per_m2": 1.96, "interface_energy_with_no_reservoir_J_per_m2": 2.28, "values_are": "means over the cells", "cells_without_a_result": 0, "barrier_standard_error_eV": 0.27, "barrier_standard_error_is": "from the 0.27 eV by which such a contact's cells usually scatter", "chemical_potentials_against_the_elements_eV": {"Si": -0.36, "C": -0.36, "La": -2.26, "Se": -2.26}, "cells": [{"contact_face": "(111)", "contact_strains_percent": [-5.7, -5.7], "area_angstrom2": 57.4, "formula": "C63La15Se14Si63", "electron_barrier_eV": 1.64, "hole_barrier_eV": 1.27, "interface_energy_J_per_m2": 1.96, "rough_electron_barrier_at_the_opposite_face_eV": 1.45, "k_mesh": [4, 4, 1], "largest_force_eV_per_angstrom": 0.082, "relaxation_settled": true, "thickest_mixed_layer_angstrom": 0.0, "contact_atoms": 29, "contact_atoms_over_3.6_angstrom_from_the_semiconductors": 20, "structure_from_the_learned_potential": {"lattice_angstrom": [[-1.538, 7.993, 0.0], [-6.153, -5.329, 0.0], [-2.242, -0.314, 37.466]], "species": ["Se", "Se", "Se", "Se", "La", "La", "La", "La", "C", "C", "C", "C", "C", "C", "C", "Si", "Si", "Si", "Si", "Si", "Si", "Si", "C", "C", "C", "C", "C", "C", "C", "Si", "Si", "Si", "Si", "Si", "Si", "Si", "C", "C", "C", "C", "C", "C", "C", "Si", "Si", "Si", "Si", "Si", "Si", "Si", "C", "C", "C", "C", "C", "C", "C", "Si", "Si", "Si", "Si", "Si", "Si", "Si", "C", "C", "C", "C", "C", "C", "C", "Si", "Si", "Si", "Si", "Si", "Si", "Si", "C", "C", "C", "C", "C", "C", "C", "Si", "Si", "Si", "Si", "Si", "Si", "Si", "C", "C", "C", "C", "C", "C", "C", "Si", "Si", "Si", "Si", "Si", "Si", "Si", "C", "C", "C", "C", "C", "C", "C", "Si", "Si", "Si", "Si", "Si", "Si", "Si", "C", "C", "C", "C", "C", "C", "C", "Si", "Si", "Si", "Si", "Si", "Si", "Si", "Se", "Se", "La", "La", "La", "Se", "Se", "Se", "Se", "La", "La", "La", "La", "Se", "Se", "Se", "Se", "La", "La", "La", "La"], "cartesian_positions_angstrom": [[-1.54, 0.9, -14.475], [-5.299, 2.148, -14.373], [-2.29, 5.01, -14.36], [-4.745, -1.806, -14.367], [-4.63, 4.449, -12.54], [-3.665, 0.197, -12.41], [-1.416, 7.4, -12.406], [-1.095, 3.081, -12.402], [-1.54, 0.888, -10.527], [-3.112, -1.782, -10.446], [-6.133, 3.525, -10.445], [-3.065, 3.584, -10.444], [-6.157, -1.768, -10.333], [-1.532, 6.216, -10.332], [-4.62, 0.882, -10.333], [-6.128, -3.577, -9.808], [-1.575, -0.898, -9.807], [-3.068, 1.81, -9.805], [-4.639, -0.914, -9.736], [-6.12, 1.767, -9.735], [-1.549, 4.475, -9.734], [-4.615, 4.439, -9.721], [-6.157, -3.566, -7.895], [-1.55, -0.881, -7.894], [-3.066, 1.78, -7.894], [-4.616, 4.44, -7.851], [-4.612, -0.892, -7.848], [-6.155, 1.78, -7.847], [-1.544, 4.437, -7.847], [-0.008, -0.002, -7.247], [-1.535, 2.658, -7.246], [-3.076, 0.005, -7.246], [-4.627, -2.67, -7.236], [-3.076, 5.34, -7.236], [-4.607, 2.656, -7.236], [-6.155, -0.001, -7.227], [-4.619, -2.668, -5.344], [-6.155, -0.0, -5.338], [-3.077, 0.003, -5.349], [-4.612, 2.663, -5.343], [-0.005, -0.001, -5.349], [-1.537, 2.662, -5.348], [-3.08, 5.333, -5.344], [-6.156, -3.556, -4.722], [-1.54, 4.44, -4.724], [-4.615, -0.888, -4.724], [-6.155, 1.777, -4.724], [-1.541, -0.886, -4.722], [-3.074, 1.776, -4.722], [-4.616, 4.441, -4.723], [-6.153, -3.553, -2.831], [-1.538, 4.441, -2.831], [-4.615, -0.888, -2.831], [-6.153, 1.776, -2.831], [-1.538, -0.888, -2.831], [-3.077, 1.776, -2.831], [-4.615, 4.441, -2.831], [-1.538, 0.888, -2.204], [-3.077, 3.553, -2.204], [-6.153, -1.776, -2.204], [-1.538, 6.217, -2.204], [-3.077, -1.776, -2.204], [-4.615, 0.888, -2.204], [-6.153, 3.553, -2.204], [-1.538, 0.888, -0.317], [-3.077, 3.553, -0.317], [-6.153, -1.776, -0.317], [-1.538, 6.217, -0.317], [-3.077, -1.776, -0.317], [-4.615, 0.888, -0.317], [-6.153, 3.553, -0.317], [-4.615, -2.664, 0.314], [-6.153, 0.0, 0.314], [-3.077, 0.0, 0.314], [-4.615, 2.664, 0.314], [0.0, 0.0, 0.314], [-1.538, 2.664, 0.314], [-3.077, 5.329, 0.314], [-4.615, -2.664, 2.206], [-6.153, 0.0, 2.206], [-3.077, 0.0, 2.206], [-4.615, 2.664, 2.206], [0.0, 0.0, 2.206], [-1.538, 2.664, 2.206], [-3.077, 5.329, 2.206], [-1.538, 0.888, 2.831], [-3.077, 3.553, 2.831], [-6.153, -1.776, 2.831], [-1.538, 6.217, 2.831], [-3.077, -1.776, 2.831], [-4.615, 0.888, 2.831], [-6.153, 3.553, 2.831], [-1.54, 0.89, 4.721], [-3.074, 3.555, 4.72], [-6.152, -1.778, 4.722], [-1.537, 6.216, 4.723], [-3.077, -1.775, 4.722], [-4.615, 0.895, 4.724], [-6.157, 3.55, 4.725], [-6.158, -3.555, 5.352], [-1.533, 4.44, 5.35], [-4.619, -0.883, 5.341], [-6.157, 1.774, 5.356], [-1.535, -0.886, 5.342], [-3.075, 1.782, 5.348], [-4.615, 4.438, 5.339], [-4.611, 4.436, 7.221], [-4.623, -0.88, 7.226], [-1.533, -0.886, 7.229], [-3.076, 1.786, 7.243], [-1.528, 4.44, 7.245], [-6.164, -3.556, 7.252], [-6.161, 1.776, 7.256], [-4.608, -2.66, 7.832], [-3.076, -0.003, 7.839], [-3.071, 5.328, 7.848], [-4.626, 2.664, 7.871], [-1.543, 2.678, 7.885], [-1.544, 7.988, 7.892], [-6.153, 0.003, 7.9], [-4.596, -2.659, 9.7], [-3.074, -0.008, 9.71], [-3.07, 5.329, 9.72], [-4.629, 2.645, 9.776], [-6.164, 0.005, 9.822], [-1.545, 2.685, 9.833], [-0.014, 0.008, 9.833], [-6.112, -3.512, 10.324], [-3.092, 1.742, 10.336], [-4.601, 4.451, 10.367], [-1.59, -0.923, 10.42], [-4.581, -0.903, 10.4], [-1.577, 4.487, 10.5], [-6.167, 1.781, 10.516], [-5.758, -3.194, 12.648], [-3.154, 1.485, 12.666], [-5.667, -0.234, 13.137], [-0.78, -0.346, 13.362], [-4.398, 4.122, 13.381], [-2.195, 5.114, 15.289], [-5.521, 2.26, 15.42], [-4.379, -1.683, 15.481], [-1.515, 1.089, 15.776], [-3.84, 0.583, 17.406], [-0.677, 3.315, 17.366], [-4.536, 4.55, 17.402], [-1.503, 7.228, 17.476], [-2.98, 2.791, 19.251], [-6.094, 0.148, 19.309], [-2.297, -1.206, 19.27], [-5.324, -3.833, 19.233], [-4.589, -1.654, 21.129], [-1.456, 1.008, 21.106], [-5.316, 2.398, 21.113], [-2.26, 5.022, 21.126]]}, "structure_relaxed_in_r2scan": {"lattice_angstrom": [[-1.538, 7.993, 0.0], [-6.153, -5.329, 0.0], [-2.242, -0.274, 37.467]], "species": ["Se", "Se", "Se", "Se", "La", "La", "La", "La", "C", "C", "C", "C", "C", "C", "C", "Si", "Si", "Si", "Si", "Si", "Si", "Si", "C", "C", "C", "C", "C", "C", "C", "Si", "Si", "Si", "Si", "Si", "Si", "Si", "C", "C", "C", "C", "C", "C", "C", "Si", "Si", "Si", "Si", "Si", "Si", "Si", "C", "C", "C", "C", "C", "C", "C", "Si", "Si", "Si", "Si", "Si", "Si", "Si", "C", "C", "C", "C", "C", "C", "C", "Si", "Si", "Si", "Si", "Si", "Si", "Si", "C", "C", "C", "C", "C", "C", "C", "Si", "Si", "Si", "Si", "Si", "Si", "Si", "C", "C", "C", "C", "C", "C", "C", "Si", "Si", "Si", "Si", "Si", "Si", "Si", "C", "C", "C", "C", "C", "C", "C", "Si", "Si", "Si", "Si", "Si", "Si", "Si", "C", "C", "C", "C", "C", "C", "C", "Si", "Si", "Si", "Si", "Si", "Si", "Si", "Se", "Se", "La", "La", "La", "Se", "Se", "Se", "Se", "La", "La", "La", "La", "Se", "Se", "Se", "Se", "La", "La", "La", "La"], "cartesian_positions_angstrom": [[-1.532, 0.905, -14.49], [-5.26, 2.148, -14.374], [-2.29, 5.044, -14.352], [-4.747, -1.83, -14.354], [-4.61, 4.446, -12.542], [-3.601, 0.127, -12.356], [-1.37, 7.472, -12.359], [-1.156, 3.076, -12.365], [-1.54, 0.888, -10.54], [-3.103, -1.781, -10.452], [-6.138, 3.535, -10.453], [-3.07, 3.577, -10.453], [-6.152, -1.767, -10.34], [-1.533, 6.209, -10.345], [-4.628, 0.887, -10.346], [-6.127, -3.571, -9.799], [-1.569, -0.903, -9.799], [-3.076, 1.812, -9.799], [-4.642, -0.914, -9.735], [-6.12, 1.768, -9.734], [-1.55, 4.475, -9.734], [-4.616, 4.441, -9.729], [-6.159, -3.564, -7.887], [-1.547, -0.878, -7.888], [-3.066, 1.778, -7.888], [-4.616, 4.441, -7.859], [-4.61, -0.89, -7.849], [-6.155, 1.782, -7.848], [-1.545, 4.438, -7.848], [-0.007, -0.001, -7.242], [-1.536, 2.66, -7.242], [-3.075, 0.005, -7.242], [-4.625, -2.668, -7.238], [-3.076, 5.339, -7.237], [-4.608, 2.659, -7.237], [-6.154, -0.0, -7.231], [-4.618, -2.669, -5.345], [-6.154, 0.0, -5.34], [-3.076, 0.003, -5.345], [-4.61, 2.664, -5.345], [-0.003, -0.001, -5.345], [-1.537, 2.662, -5.345], [-3.08, 5.334, -5.344], [-6.156, -3.555, -4.718], [-1.54, 4.44, -4.72], [-4.615, -0.888, -4.72], [-6.154, 1.777, -4.72], [-1.54, -0.885, -4.717], [-3.074, 1.776, -4.717], [-4.616, 4.441, -4.719], [-6.153, -3.553, -2.831], [-1.538, 4.441, -2.831], [-4.615, -0.888, -2.831], [-6.153, 1.776, -2.831], [-1.538, -0.888, -2.831], [-3.077, 1.776, -2.831], [-4.615, 4.441, -2.831], [-1.538, 0.888, -2.204], [-3.077, 3.553, -2.204], [-6.153, -1.776, -2.204], [-1.538, 6.217, -2.204], [-3.077, -1.776, -2.204], [-4.615, 0.888, -2.204], [-6.153, 3.553, -2.204], [-1.538, 0.888, -0.317], [-3.077, 3.553, -0.317], [-6.153, -1.776, -0.317], [-1.538, 6.217, -0.317], [-3.077, -1.776, -0.317], [-4.615, 0.888, -0.317], [-6.153, 3.553, -0.317], [-4.615, -2.664, 0.314], [-6.153, 0.0, 0.314], [-3.077, 0.0, 0.314], [-4.615, 2.664, 0.314], [0.0, 0.0, 0.314], [-1.538, 2.664, 0.314], [-3.077, 5.329, 0.314], [-4.615, -2.664, 2.206], [-6.153, 0.0, 2.206], [-3.077, 0.0, 2.206], [-4.615, 2.664, 2.206], [0.0, 0.0, 2.206], [-1.538, 2.664, 2.206], [-3.077, 5.329, 2.206], [-1.538, 0.888, 2.831], [-3.077, 3.553, 2.831], [-6.153, -1.776, 2.831], [-1.538, 6.217, 2.831], [-3.077, -1.776, 2.831], [-4.615, 0.888, 2.831], [-6.153, 3.553, 2.831], [-1.541, 0.885, 4.714], [-3.072, 3.552, 4.716], [-6.153, -1.782, 4.717], [-1.536, 6.212, 4.718], [-3.077, -1.778, 4.718], [-4.618, 0.889, 4.721], [-6.157, 3.546, 4.722], [-6.159, -3.56, 5.349], [-1.531, 4.437, 5.352], [-4.619, -0.888, 5.343], [-6.158, 1.769, 5.359], [-1.535, -0.891, 5.341], [-3.076, 1.778, 5.346], [-4.613, 4.434, 5.34], [-4.611, 4.426, 7.215], [-4.62, -0.888, 7.226], [-1.532, -0.894, 7.221], [-3.077, 1.778, 7.235], [-1.525, 4.435, 7.246], [-6.162, -3.561, 7.243], [-6.164, 1.763, 7.263], [-4.604, -2.671, 7.83], [-3.07, -0.011, 7.837], [-3.073, 5.321, 7.852], [-4.626, 2.655, 7.875], [-1.544, 2.669, 7.882], [-1.548, 7.983, 7.893], [-6.15, -0.01, 7.913], [-4.599, -2.679, 9.694], [-3.07, -0.013, 9.705], [-3.08, 5.324, 9.709], [-4.628, 2.64, 9.772], [-6.159, -0.013, 9.865], [-1.553, 2.673, 9.815], [-0.022, 0.004, 9.827], [-6.128, -3.521, 10.298], [-3.095, 1.734, 10.315], [-4.597, 4.439, 10.412], [-1.601, -0.944, 10.455], [-4.559, -0.928, 10.36], [-1.603, 4.474, 10.515], [-6.174, 1.79, 10.507], [-5.751, -3.153, 12.615], [-3.187, 1.507, 12.633], [-5.71, -0.196, 13.006], [-0.772, -0.311, 13.296], [-4.387, 4.206, 13.361], [-2.169, 5.131, 15.315], [-5.492, 2.278, 15.426], [-4.385, -1.627, 15.452], [-1.512, 1.108, 15.756], [-3.827, 0.616, 17.376], [-0.646, 3.349, 17.311], [-4.532, 4.572, 17.331], [-1.5, 7.269, 17.431], [-2.97, 2.831, 19.208], [-6.102, 0.177, 19.275], [-2.29, -1.202, 19.24], [-5.316, -3.811, 19.198], [-4.602, -1.635, 21.126], [-1.443, 1.027, 21.085], [-5.302, 2.442, 21.092], [-2.254, 5.042, 21.158]]}}], "notes_on_the_results": {"notes": ["the search could add or remove atoms at the chemical potentials given, as if from a reservoir, and the interface energy includes what that gained; had the two crystals been their only source, with pure elements left over, the same cells would give 2.28 J/m², or less if those elements reacted in turn"]}, "run_times": ["structure search with the learned potential PET-MAD, 3 runs (155 to 197 atoms): 737 to 937 s each on 16 vCPUs (AMD EPYC).", "r²SCAN relaxation in our DFT code (155 atoms): 237 s on 16 vCPUs (Intel Xeon).", "r²SCAN single point in our DFT code (155 atoms): 475 s on 16 vCPUs (Intel Xeon)."]}